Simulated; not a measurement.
{"formula": "Cu2CdGeTe3S", "space_group": "Cm", "property": "point defect", "of": {"defect": "Cu vacancy"}, "method": {"name": "r²SCAN+rVV10 supercell at one k-point, searched from several starting structures in PBEsol, corrected for its size, and set against HSE06's band edges", "program": "VASP 6.6.1, with our DFT code for the band edges and the permittivity, and pydefect 0.10.1 for the correction", "known_error": "This sort of defect wasn't checked systematically, but donors' levels deeper than 0.1 eV were 0.4 eV from measured ones on average, and anion vacancies' 0.6 eV; formation energies were 0.5 eV off for Schottky and Frenkel pairs, nearly all in halides, and a like calculation of neutral oxygen vacancies was 0.8 eV off."}, "notes": ["The remaining notes are on the crystal's structure and ground state.", "The ground state's two gaps alone don't show whether spin–orbit coupling has inverted the bands.", "r²SCAN+rVV10 puts Cu's and Ag's filled d levels too high, so such a compound's gap is typically 0.6 to 1.1 eV too narrow, and can close."], "caution": "Some of these results are doubtful; see the notes after them.", "structure": {"cell": {"a": 8.445, "b": 8.477, "c": 7.086, "beta": 125.56}, "sites": [["Cu", "4b", 0, 0.2242, 0], ["Cd", "2a", 0.4713, 0, 0.4572], ["Ge", "2a", 0.0076, 0, 0.4664], ["Te", "2a", 0.6253, 0, 0.1921], ["Te", "4b", 0.1309, 0.2377, 0.7524], ["S", "2a", 0.0962, 0, 0.2144]], "relaxed_in": "r²SCAN+rVV10", "starting_structure": "a calculated one from the Open Quantum Materials Database"}, "values": {"host_band_gap_eV": 0.76, "stable_charges": [0, -1], "transition_levels": [{"charges": "0/-1", "above_valence_band_eV": 0.03, "below_conduction_band_eV": 0.73, "kind": "shallow acceptor"}], "formation_energy_with_fermi_level_at_valence_band_top_eV": {"0": 0.35, "-1": 0.38}, "formation_energy_with_fermi_level_in_mid_gap_eV": 0.0, "growth_for_these_energies": {"favours_the_defect": "most", "chemical_potentials_from_elements_at_0_K_eV": {"Cu": -0.27}, "in_equilibrium_with": ["the phases into which the crystal would decompose, in its place", "elemental Te", "solid GeTe from Alexandria", "solid Cu₃GeTe₄ (structure by analogy)"]}, "opposite_growth": {"chemical_potentials_from_elements_at_0_K_eV": {"Cu": -0.13}, "in_equilibrium_with": ["the phases into which the crystal would decompose, in its place", "elemental Ge", "solid GeTe from Alexandria", "solid Cu₃GeTe₄ (structure by analogy)"], "adds_to_formation_energy_eV": 0.14}}, "ground_state": {"method": "r²SCAN+rVV10", "program": "our DFT code", "energy_above_hull_meV_per_atom": 34, "magnetic_order": "none"}, "notes_on_the_results": {"notes": ["Charges from +1 to −1 were calculated, in a supercell of 48 atoms whose images lie 11.0 Å apart. There, at one mean-value k-point, away from Γ, VASP relaxed six defect structures with PBEsol, and then, with r²SCAN+rVV10, the best at each charge that the defect held. A relaxation stops, often at its first step in the second functional, once it is predicted to gain under 4 meV more in the first or 8 meV in the second, and that gain is counted. One that runs out of steps may have up to 50 meV left. The size correction (after Kumagai and Oba) uses a static permittivity of 12.4 to 13.9 by axis, from our DFT code's perturbation theory with r²SCAN. That functional gives this crystal a direct gap of only 0.28 eV, so the permittivity is a rough one, from a coarse k-mesh that avoids the points of high symmetry.", "Aligned by the mean electrostatic potential, HSE06's valence-band top lies 0.43 eV below r²SCAN+rVV10's, and its conduction-band bottom 0.12 eV above r²SCAN+rVV10's, whose gap is 0.21 eV with the supercell's settings. These values leave out spin–orbit coupling, which narrows the ground state's gap by 0.08 eV. Unless it is said below, a deep level stays put while those edges move, so its depth changes by that edge's shift.", "The level (0/−1) is shallow: no deeper state of its hole was found by a search that began in PBEsol, and a hydrogen-like model with a calculated band mass of 0.34 free-electron masses binds it by roughly 0.026 eV.", "At a charge of −1, its nearest S (at first 2.27 Å away) moves by under 0.05 Å on average, and its 3 nearest Te (at first 2.56 to 2.60 Å away) move about 0.15 Å inwards.", "These energies put the crystal 34 meV per atom above its competing phases of other formulas, so it is taken as level with them, which narrows the chemical potentials' range or fixes them.", "With the Fermi level less than 0.38 eV below the conduction-band bottom its energy is below zero, so it would form until it had pushed the Fermi level back."]}, "run_times": {"this_property": ["Our DFT code, r²SCAN single point, 2 runs (8 atoms): 8 s (48 k-points) and 20 s (200 k-points) on 4 vCPUs (AMD EPYC).", "Our DFT code, r²SCAN single point with band energies (8 atoms, 120 k-points, bands at 172 k-points): 15 s on 16 vCPUs (AMD EPYC).", "Our DFT code, r²SCAN single point with band energies, 2 runs (8 atoms): 13 s (120 k-points, bands at 10 k-points) and 16 s (100 k-points, bands at 4 k-points) on 4 vCPUs.", "Our DFT code, HSE06 single point with band energies, 2 runs (8 atoms, 75 k-points): 62 s (bands at 3 k-points) and 2.4 min (bands at 5 k-points) on 16 vCPUs.", "Our DFT code, HSE06 single point (8 atoms, 75 k-points): 70 s on 16 vCPUs (AMD EPYC).", "Our DFT code, r²SCAN DFPT permittivity and Born charges with their ground state (8 atoms, 45 k-points): 10 min on 4 vCPUs (Intel Xeon 6975P-C).", "Our DFT code, r²SCAN DFPT Γ-point phonons with their ground state (8 atoms, 45 k-points): 47 min on 4 vCPUs (Intel Xeon 6975P-C).", "pydefect, finite-size charge corrections, 5 runs: 2 s each on 4 vCPUs (AMD EPYC), summing to 10 s.", "Its runs, timed or not, include those on the perfect crystal, and any on an element, but not those behind its hull of competing phases."]}}